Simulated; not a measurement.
{"formula": "AuSb3S", "space_group": "P2_1/m", "property": "electric field gradients and quadrupole couplings", "method": {"name": "r²SCAN+rVV10", "program": "dft", "known_error": "These runs use's own PAW data, which differ from the ground state's."}, "notes": ["The gradients are for atoms at rest. Vzz is the tensor's principal value of largest size. A coupling is the size of eQVzz/h, for the isotope's tabulated quadrupole moment Q (Stone, IAEA, INDC(NDS)-0833, 2021). A site's number counts its element's sites in the structure's order.", "Spin–orbit coupling is left out, which can move the gradients at and beside Au and Sb. In our tests it moved some heavy elements' by next to nothing, and Bi's in Bi₂Se₃ by over half."], "caution": "Some of these results are doubtful; see the notes after them.", "structure": {"cell": {"a": 6.833, "b": 4.227, "c": 8.842, "beta": 101.79}, "sites": [["Au", "2e", 0.1533, 0.25, 0.1961], ["Sb", "2e", 0.5295, 0.25, 0.3723], ["Sb", "2e", 0.7947, 0.25, 0.994], ["Sb", "2e", 0.9447, 0.25, 0.6249], ["S", "2e", 0.3213, 0.25, 0.7474]], "relaxed_in": "r²SCAN+rVV10", "starting_structure": "a calculated one from the Alexandria database"}, "values": {"sites": {"Au": {"Vzz_1e21_V_per_m2": 5.81, "asymmetry": 0.81, "Vzz_axis": "at 76° to its shortest bond (to Sb)", "isotope": "197Au", "quadrupole_coupling_size_MHz": 76.9, "highest_NQR_line_MHz": 42.5}, "Sb1": {"Vzz_1e21_V_per_m2": -36.9, "asymmetry": 0.44, "isotope": "121Sb", "quadrupole_coupling_size_MHz": 484, "highest_NQR_line_MHz": 140}, "Sb2": {"Vzz_1e21_V_per_m2": -5.6, "asymmetry": 0.5, "isotope": "121Sb", "quadrupole_coupling_size_MHz": 73.5, "highest_NQR_line_MHz": 21.1}, "Sb3": {"Vzz_1e21_V_per_m2": 33.7, "asymmetry": 0.42, "isotope": "121Sb", "quadrupole_coupling_size_MHz": 442, "highest_NQR_line_MHz": 128}, "S": {"Vzz_1e21_V_per_m2": -7.38, "asymmetry": 0.44, "isotope": "33S", "quadrupole_coupling_size_MHz": 12.4, "highest_NQR_line_MHz": 6.39}}}, "ground_state": {"method": "r²SCAN+rVV10", "program": "dft", "energy_above_hull_meV_per_atom": 109, "magnetic_order": "none"}, "notes_on_the_results": {"notes": ["By Löwdin's projections in the DFT code, Au's d orbitals hold 9.53 electrons, and dxy + dx²−y² − (dxz + dyz)/2 − dz² is −0.05, with z along the axis of Vzz. These counts move charge from anions to cations, so they compare only between sites with like neighbours, and to about 0.03 electron. A positive imbalance makes Vzz more positive, but uneven p orbitals, which aren't counted, often outweigh it.", "The gradient at Au is less sure than the known error says. Those of linear gold(I) were 11 to 38% too small, and those of square-planar gold(III) up to 1.9 mm/s off, most of all where the measured one is near zero.", "At Sb1, Sb2, Sb3 and S, a coarser mesh of k-points may change the gradient by up to a quarter, or by 0.04 × 10²¹ V/m² where it is small.", "Where the asymmetry is near 1, Vzz's sign and axis say little."]}, "run_times": {"this_property": ["r²SCAN+rVV10 single point with electric field gradients (10 atoms, 1,560 k-points): 61 s on 16 vCPUs (Intel Xeon).", "r²SCAN+rVV10 single point with electric field gradients on a coarser k-mesh as a check (10 atoms, 768 k-points): 3.2 min on 4 vCPUs (Intel Xeon).", "r²SCAN+rVV10 single point (10 atoms, 320 k-points): 10 s on 16 vCPUs (AMD EPYC).", "Together these used 32 vCPU-minutes."]}}